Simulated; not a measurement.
{"formula": "Zr5Mn", "space_group": "Cmmm", "property": "relaxed structure and formation energy", "method": {"name": "r²SCAN", "program": "dft", "known_error": "On alloys and other crystals with few anions or none in our tests, it missed measured formation enthalpies by 0.05 eV per atom and volumes by 1.5% on average. Its competing phases and elements may have used any of our builds. Put on one zero, their energies agreed within 0.13 meV per atom in nine of ten, but about one magnetic run in fifty ended in another state."}, "notes": ["A learned potential took the relaxation's first steps, and DFT finished it. No distortion of lower symmetry was looked for, except any that an order of spins or orbitals brings, so the crystal may be unstable against one.", "The hull is built from a list of measured and predicted phases of these elements, in the same method. Most of those were relaxed by a learned potential and then loosely by DFT, which in a few left the potential's cell as it was.", "In our tests the cohesive energies of 22 transition metals missed by 0.4 eV per atom on average, and a compound carries its elements' errors in proportion.", "The states at the Fermi level are averaged over about 0.1 eV.", "A label such as Zr1 counts that element's sites, in the structure's order.", "The formation energy is relative to ω-Zr (lower in r²SCAN than its usual form) and antiferromagnetic δ-Mn (lower in r²SCAN than its usual form).", "Our list of phases has no other structure of this formula, so none was compared."], "values": {"formation_energy_eV_per_atom": 0.072, "energy_above_hull_meV_per_atom": 114, "cohesive_energy_eV_per_atom": 5.21, "band_gap_eV": 0.0, "states_at_fermi_level_per_eV_per_atom": 0.6, "unenhanced_sommerfeld_coefficient_mJ_per_K2_per_mol_of_atoms": 1.42, "density_g_per_cm3": 6.72, "volume_Å3_per_atom": 21.06, "magnetic_order": "none", "dimensions_of_bonding": 3, "is_polar": false, "nearest_neighbours_Å": {"Zr–Mn": 2.6, "Zr–Zr": 3.09}, "neighbours": {"Zr1": "4 Mn at 2.98 Å and 10 Zr (4 at 3.19, 4 at 3.28 and 2 at 3.30 Å)", "Zr2": "2 Mn at 2.60 Å (79° apart) and 10 Zr at 3.09 to 3.31 Å [anticuboctahedron]", "Zr3": "12 Zr at 3.09 to 3.31 Å", "Mn": "8 Zr (4 at 2.60 and 4 at 2.98 Å)"}, "shortest_distances_of_other_pairs_Å": {"Mn–Mn": 3.3}, "lowest_mixture_of_other_formulas": [{"formula": "Zr", "share_of_atoms": 0.75}, {"formula": "ZrMn2", "space_group": "P6_3/mmc", "share_of_atoms": 0.25, "formation_energy_eV_per_atom": -0.171, "structure_is_from": "the Materials Project"}], "energy_above_that_mixture_meV_per_atom": 114}, "structure": {"cell": {"a": 4.963, "b": 15.427, "c": 3.3}, "sites": [["Zr", "2a", 0, 0, 0], ["Zr", "4i", 0, 0.3696, 0], ["Zr", "4j", 0, 0.1839, 0.5], ["Mn", "2c", 0.5, 0, 0.5]], "relaxed_in": "r²SCAN", "before_relaxation": {"source": "a calculated one from the Alexandria database", "space_group": "Cmmm", "cell": {"a": 4.994, "b": 15.36, "c": 3.298}, "sites": [["Zr", "2a", 0, 0, 0], ["Zr", "4i", 0, 0.3682, 0], ["Zr", "4j", 0, 0.1833, 0.5], ["Mn", "2c", 0.5, 0, 0.5]]}}, "notes_on_the_results": {"notes": ["The relaxed crystal is itself among the listed phases, one from Alexandria.", "This is the lowest state found from 12 collinear starts. With the two compared states relaxed and with the full k-points, this state lies 39 meV per Mn below parallel spins."]}, "run_times": {"relaxation_and_ground_state": ["The learned potential PET-OMat, first guess at the structure, which DFT may not use (6 atoms): 9 s on 4 vCPUs (AMD EPYC).", "r²SCAN single point, 3 runs (6 atoms): from 7 s (384 k-points, light settings) to 16 s (720 k-points) on 4 vCPUs (Intel Xeon 6975P-C), summing to 33 s.", "r²SCAN single point (24 atoms, 96 k-points, spin-polarised, light settings): 38 s on 16 vCPUs (AMD EPYC).", "r²SCAN relaxation, 2 runs (6 atoms): 10 s (320 k-points, 5 steps) and 22 s (720 k-points, 4 steps) on 4 vCPUs (Intel Xeon 6975P-C).", "r²SCAN single point, 7 runs (6 atoms): from 16 s (360 k-points, light settings) to 34 s (640 k-points, spin-polarised) on 4 vCPUs, summing to 3.0 min.", "r²SCAN single point, 15 runs (spin-polarised, light settings): from 8 s (12 atoms, 192 k-points) to 41 s (12 atoms, 168 k-points) on 16 vCPUs (AMD EPYC), summing to 4.7 min.", "r²SCAN single point, 3 runs (6 atoms, spin-polarised, light settings): from 43 s (324 k-points) to 48 s (384 k-points) on 4 vCPUs (AMD EPYC), summing to 2.3 min.", "r²SCAN relaxation, 2 runs (6 atoms, 288 k-points, spin-polarised): 7 s (2 steps) and 20 s (8 steps) on 16 vCPUs.", "r²SCAN single point with band energies (6 atoms, 360 k-points, bands at 270 k-points): 13 s on 4 vCPUs (Intel Xeon 6975P-C).", "Together these used 2.0 vCPU-hours."]}}